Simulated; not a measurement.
{"formula": "ZrSnF6", "space_group": "P2/c", "property": "band gap under pressure", "method": {"name": "r²SCAN+rVV10, from cells of slightly less and more volume with the shape and atoms relaxed, at 0 K", "program": "dft", "known_error": "In our tests of r²SCAN on nine mostly stiff crystals without moments, the gap's dE/d ln V was on average 1.0 eV from the measured one and its dE/dP 7 meV per GPa, though a soft crystal's error per GPa can be many times that."}, "notes": ["Its molecules, chains or layers are only weakly bound to one another, so the modulus, and any slope per GPa, is rough.", "The slopes leave out spin–orbit coupling, which can change them.", "The remaining notes are on the crystal's structure and ground state.", "The gap of a halide in r²SCAN+rVV10 is typically 25 to 35% too narrow, by our tests."], "caution": "Some of these results are doubtful; see the notes after them.", "structure": {"cell": {"a": 6.614, "b": 5.128, "c": 7.319, "beta": 120.01}, "sites": [["Zr", "2e", 0, 0.02, 0.25], ["Sn", "2f", 0.5, 0.5294, 0.25], ["F", "4g", 0.1074, 0.1955, 0.0262], ["F", "4g", 0.2351, 0.3075, 0.4157], ["F", "4g", 0.3083, 0.1689, 0.8099]], "relaxed_in": "r²SCAN+rVV10", "starting_structure": "a measured one from the Crystallography Open Database"}, "values": {"gap_slope_with_pressure_meV_per_GPa": -4.4, "gap_slope_with_log_volume_eV": 0.18, "least_direct_gap_slope_with_log_volume_eV": 0.18, "hydrostatic_bulk_modulus_GPa": 40.0}, "ground_state": {"method": "r²SCAN+rVV10", "program": "dft", "energy_above_hull_meV_per_atom": 0, "band_gap_eV": 4.25, "band_gap_with_spin_orbit_eV": 4.21, "magnetic_order": "none"}, "notes_on_the_results": {"notes": ["With 2% less and more volume (steps of 0.02 in ln V), and the shape and atoms relaxed, the pressure changes by +0.89 and −0.71 GPa, which is a bulk modulus of 40.0 GPa. Each 1% of volume changes a by 0.15%, b by 0.80% and c by 0.05%, and the angles too.", "The r²SCAN+rVV10 gap changes by −3 meV when squeezed and by +4 meV when stretched, so dE/d ln V is 0.18 eV and dE/dP is −4.4 meV per GPa.", "The gap stays direct, so the least direct gap has nearly the same slope.", "A slope of under 1 eV in the volume is within the method's error, so even its sign is unsure.", "The remaining notes are on the crystal's structure and ground state.", "Only estimates put some other structures of this formula higher, so one may still be lower. They rest partly on a stored DFT result in the DFT code's r²SCAN, shifted by a fit to the scale of the DFT code's r²SCAN+rVV10, and partly on a structure that a learned potential relaxed, and DFT didn't."]}, "run_times": {"this_property": ["r²SCAN+rVV10 relaxation in a fixed cell, 9 runs (16 atoms, 180 k-points): from 8 s (1 step) to 22 s (5 steps) on 16 vCPUs (AMD EPYC), summing to 2.0 min.", "r²SCAN+rVV10 single point with band energies, 3 runs (16 atoms, 48 k-points): from 7 s (bands at 69 k-points) to 10 s (bands at 67 k-points) on 16 vCPUs, summing to 25 s.", "Together these used 39 vCPU-minutes."]}}